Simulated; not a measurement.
{"formula": "CuCo2F9", "space_group": "C2", "property": "magnetic ground state among collinear orders", "method": {"name": "r²SCAN+U (U = 2.3 eV on Co)", "program": "dft", "known_error": "On oxides and halides with a U in our tests, it told rightly whether a magnet has a net moment or is an antiferromagnet in 158 of 184, missed measured ordered moments by 0.3 μB on average, and gave an order to 10 of 11 that really have none. Its competing phases and elements may have used one too. Put on one zero, their energies agreed within 0.13 meV per atom in nine of ten, but about one magnetic run in fifty ended in another state."}, "notes": ["The moments are spins alone, and a site's is that within a sphere whose radius is about 0.4 of its atom's shortest bond.", "A label such as F5 counts that element's sites, in the structure's order.", "With a U, an order of the d orbitals can distort a crystal far more than it really does."], "caution": "Some of these results are doubtful; see the notes after them.", "structure": {"cell": {"a": 9.275, "b": 5.334, "c": 6.532, "beta": 90.34}, "sites": [["Cu", "2a", 0, 0, 0], ["Co", "4c", 0.1668, 0.5039, 0.3307], ["F", "2b", 0, 0.5164, 0.5], ["F", "4c", 0.0848, 0.2424, 0.1677], ["F", "4c", 0.0867, 0.743, 0.1614], ["F", "4c", 0.1623, 0.9957, 0.832], ["F", "4c", 0.2493, 0.2785, 0.508]], "relaxed_in": "r²SCAN+U (U = 2.3 eV on Co)", "starting_structure": "a calculated one, made by putting other elements into a structure from the Materials Project or the Crystallography Open Database and relaxing it with the learned potential PET-OMat"}, "values": {"magnetic_order": "antiferromagnetic", "kind_of_order_is_decided_in_this_method": true, "net_moment_μB_per_formula_unit": 0.0, "site_moments_μB": {"Cu": [1.17, -1.17], "Co": [3.04, -3.04], "F5": [0.08, -0.08], "F4": [0.04, -0.04], "F3": [0.04, -0.04], "F2": [0.04, -0.04]}, "list_of_orders": [{"order": "the ground state's order (spins opposed in all of the Co–Cu pairs at 3.74 Å, all at 3.78 Å and all of the Co–Co pairs at 3.80 Å)", "energy_meV_per_magnetic_atom": -55}, {"order": "Co opposed to Cu (spins opposed in all of the Co–Cu pairs at 3.74 Å, all at 3.78 Å and none of the Co–Co pairs at 3.80 Å)", "energy_meV_per_magnetic_atom": 0}, {"order": "spins opposed in all of the Co–Cu pairs at 3.74 Å, half at 3.78 Å and all of the Co–Co pairs at 3.80 Å", "energy_meV_per_magnetic_atom": 39}]}, "ground_state": {"method": "r²SCAN+U", "program": "dft", "energy_above_hull_meV_per_atom": 25}, "notes_on_the_results": {"notes": ["By their coarse meshes of k-points, the list's energies can be several meV off.", "The crystal's relaxation began in space group P-3m1 with 12 atoms in the primitive cell, and didn't keep that symmetry.", "Spins are opposed in all of the Co–Cu pairs at 3.74 Å and in all at 3.78 Å. The spins form alternating (001) layers, 2.2 Å apart. The pairs that F bridges at over 140° are Co–F–Cu at 3.74 Å (177°) and 3.78 Å (177°), all opposed; and Co–F–Co at 3.79 Å (172°) and 3.81 Å (176°), all opposed.", "This is the lowest state found from 11 collinear starts. The list's distances and energies, per Cu or Co atom, are from rougher runs with fewer k-points, on the structure relaxed from parallel spins. With the two compared states relaxed and with the full k-points, this state lies 56 meV per Cu or Co atom below the state that parallel spins led to. Some spins of a parallel start turned over by themselves, so there is no relaxed parallel state to compare with. The list leaves out further states, from +59 up.", "The electrons with a U may settle in several states, and this is the lowest that a search found in this cell. The orbitals with a U have less symmetry than the starting structure, and the atoms were free to follow. A run that starts from free atoms' orbitals, with high parallel spins, ends instead in a metal. Before DFT's relaxation, which may have begun from a structure that a learned potential had relaxed, that lies 116 meV per atom above the lowest state that a search of the orbitals finds.", "The crystal has moments on Cu, which has no U, and in our tests on such compounds the gap in r²SCAN+U was typically a third of HSE06's."]}}